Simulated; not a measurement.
{"formula": "Ca4Sb2O", "space_group": "I4/mmm", "property": "point defect", "of": {"defect": "Se on Sb's site"}, "method": {"name": "r²SCAN+rVV10 supercell at one k-point, searched from several starting structures in PBEsol, corrected for its size, and set against HSE06's band edges", "program": "VASP 6.6.1, with our DFT code for the band edges and the permittivity, and pydefect 0.10.1 for the correction"}, "notes": ["Charges from +1 to −1 were calculated, in a supercell of 49 atoms whose images lie 10.4 Å apart. There, at one mean-value k-point, away from Γ, VASP relaxed ten defect structures with PBEsol, and then, with r²SCAN+rVV10, the best at each charge that the defect held. A relaxation stops, often at its first step in the second functional, once it is predicted to gain under 4 meV more in the first or 8 meV in the second, and that gain is counted. One that runs out of steps may have up to 50 meV left. The size correction (after Kumagai and Oba) uses a static permittivity of 17 to 33 by axis.", "Only the nearest neighbours are listed, so longer bonds may be left out.", "The remaining notes are on the crystal's structure and ground state.", "The gap in r²SCAN+rVV10 is typically 20 to 30% too narrow, by our tests.", "With spin–orbit coupling a gap in r²SCAN+rVV10 is usually too narrow, so it needn't be nearer the real one than the gap without."], "caution": "Some of these results are doubtful; see the notes after them.", "structure": {"cell": {"a": 4.668, "c": 16.212}, "sites": [["Ca", "4c", 0, 0.5, 0], ["Ca", "4e", 0, 0, 0.1651], ["Sb", "4e", 0, 0, 0.3607], ["O", "2a", 0, 0, 0]], "relaxed_in": "r²SCAN+rVV10", "starting_structure": "a measured one from the Crystallography Open Database"}, "values": {"host_band_gap_eV": 1.54, "stable_charges": [1, 0], "transition_levels": [{"charges": "+1/0", "above_valence_band_eV": 1.53, "below_conduction_band_eV": 0.01, "kind": "shallow donor"}], "formation_energy_with_fermi_level_at_valence_band_top_eV": {"+1": -0.75, "0": 0.78}, "formation_energy_with_fermi_level_in_mid_gap_eV": 0.02, "growth_for_these_energies": {"favours_the_defect": "most", "chemical_potentials_from_elements_at_0_K_eV": {"Se": -4.67, "Sb": -3.3}, "in_equilibrium_with": ["elemental Ca", "solid CaO from the Materials Project", "solid CaSe from the Materials Project"]}}, "ground_state": {"method": "r²SCAN+rVV10", "program": "our DFT code", "energy_above_hull_meV_per_atom": 0, "magnetic_order": "none"}, "notes_on_the_results": {"notes": ["Aligned by the mean electrostatic potential, HSE06's valence-band top lies 0.18 eV below r²SCAN+rVV10's, and its conduction-band bottom 0.15 eV above r²SCAN+rVV10's, whose gap is 1.21 eV with the supercell's settings. These values leave out spin–orbit coupling, which narrows the ground state's gap by 0.18 eV. Unless it is said below, a deep level stays put while those edges move, so its depth changes by that edge's shift.", "The level (+1/0) is shallow: no deeper state of its electron was found by a search that began in PBEsol, and a hydrogen-like model with a calculated band mass of 0.26 free-electron masses binds it by under 0.01 eV.", "At a charge of +1, it has 9 Ca at 3.16 to 3.40 Å and 4 O at 3.83 Å, where Sb had 9 Ca at 3.17 to 3.33 Å and 4 O at 4.00 Å.", "At a charge of −1 the extra electrons spread widely from each of the search's usual starting structures that settled in PBEsol, whose conduction band lies too low. So four distorted starting structures were relaxed again at a k-point where that band lies 0.37 eV higher. None gave a settled structure with those electrons localised in the gap. A DX centre isn't ruled out.", "O₂ is taken as no richer than at 1000 K and 1 bar, and all else is at 0 K. With the Fermi level less than 0.75 eV above the valence-band top its energy is below zero, so it would form until it had pushed the Fermi level back."], "on_the_method": {"known_error": "Twenty donors' levels were 0.15 eV from measured ones on average, but the seven deeper than 0.1 eV were 0.4 off and the worst 1.4; formation energies were 0.5 eV off for Schottky and Frenkel pairs, nearly all in halides, and a like calculation of neutral oxygen vacancies was 0.8 eV off."}}, "run_times": {"this_property": ["Our DFT code, r²SCAN single point, 2 runs (7 atoms): 6 s (75 k-points) and 7 s (243 k-points) on 4 vCPUs (Intel Xeon Platinum 8488C).", "Our DFT code, r²SCAN single point with band energies, 5 runs (7 atoms, 75 k-points): from 4 s (bands at 5 k-points) to 8 s (bands at 55 k-points) on 4 vCPUs, summing to 29 s.", "Our DFT code, HSE06 single point with band energies (7 atoms, 147 k-points, bands at 2 k-points): 58 s on 16 vCPUs (AMD EPYC).", "Our DFT code, r²SCAN single point with band energies (7 atoms, 147 k-points, bands at 4 k-points): 7 s on 4 vCPUs (AMD EPYC).", "Our DFT code, r²SCAN DFPT Γ-point phonons, permittivity and Born charges with their ground state (7 atoms, 100 k-points, 600-point k-mesh for the density and further k-points of its own for the field's response): 37 s on 16 vCPUs (AMD EPYC).", "pydefect, finite-size charge corrections, 9 runs: 2 to 3 s each on 4 vCPUs (AMD EPYC), summing to 20 s.", "Its runs, timed or not, include those on the perfect crystal, and any on an element, but not those behind its hull of competing phases."]}}